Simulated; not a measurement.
{"formula": "Cu2ZrTeSeS", "space_group": "C2/m", "property": "band gap", "method": {"name": "HSE06, without phonons or spin–orbit coupling, but for the values that name the coupling", "program": "dft", "known_error": "In our tests on nine compounds of Cu with an early transition metal, HSE06 was usually too wide, by 0.3 eV on average, and in two such oxides of Ag it was within 0.25."}, "notes": ["The change that spin–orbit coupling makes to the gap is from HSE06 made self-consistent with it.", "Coordinates of k are in the reciprocal axes of the conventional cell."], "structure": {"cell": {"a": 19.915, "b": 3.891, "c": 6.933, "beta": 101.23}, "sites": [["Cu", "4i", 0.0533, 0, 0.148], ["Cu", "4i", 0.2897, 0, 0.5632], ["Zr", "4i", 0.3491, 0, 0.9683], ["Te", "4i", 0.0727, 0, 0.782], ["Se", "4i", 0.2469, 0, 0.2175], ["S", "4i", 0.4041, 0, 0.6869]], "relaxed_in": "r²SCAN", "starting_structure": "a calculated one from the Open Quantum Materials Database"}, "values": {"band_gap_eV": 0.54, "gap_type": "indirect", "valence_top_at": "Γ", "conduction_bottom_at": "zone-boundary point k = (0, 0, 0.5)", "least_direct_gap_eV": 0.81, "least_direct_gap_at": "zone-boundary point k = (0, 0, 0.5)", "band_gap_with_spin_orbit_eV": 0.48, "least_direct_gap_with_spin_orbit_eV": 0.77}, "ground_state": {"method": "r²SCAN", "program": "dft", "energy_above_hull_meV_per_atom": 64, "band_gap_eV": 0.16, "band_gap_with_spin_orbit_eV": 0.12, "magnetic_order": "none"}, "notes_on_the_results": {"notes": ["The coupling changes the ground state's gap by at most a third, and on average narrows its direct gaps by under a third of the least one, so the bands are taken not to be inverted by it."]}, "run_times": {"this_property": ["HSE06 single point with band energies, 6 runs (12 atoms): from 32 s (25 k-points, bands at 4 k-points) to 78 s (80 k-points, bands at 5 k-points) on 16 vCPUs (Intel Xeon), summing to 4.8 min.", "HSE06 single point, 3 runs (12 atoms): from 20 s (25 k-points) to 36 s (36 k-points) on 16 vCPUs (Intel Xeon), summing to 91 s.", "HSE06+SOC single point with band energies, 2 runs (12 atoms, 36 k-points): 2.6 min (bands at 1 k-point) and 5.3 min (bands at 5 k-points) on 32 vCPUs (Intel Xeon).", "Together these used 5.9 vCPU-hours."]}}